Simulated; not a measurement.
{"material": "amorphous Ge₃₀As₇S₃₅Te₂₈", "family": "infrared chalcogenide glasses", "design": {"base": "S", "second": "Ge", "second_percent": 30, "third": "As", "third_percent": 7, "fourth": "Te", "fourth_percent": 28}, "nominal_atomic_percent": {"As": 7.0, "Ge": 30.0, "S": 35.0, "Te": 28.0}, "method": "One cell of this glass, which learned potentials quenched from the melt and DFT then relaxed. One cell's values scatter about the glass's. The melts were cooled under a load, which was chosen to bring six trial glasses near their measured densities. So fast a quench leaves more disorder than a real glass has, and the composition may really crystallise or unmix. VASP then calculated the cells in r²SCAN+rVV10 at one k-point, without spin. A cell counts as relaxed if no force is over 0.15 eV/Å. A learned potential proposes how the ions follow a strain or a field, and directions in which it slides are pinned. That can leave one cell's modulus a fifth too high. The moduli are Voigt's averages, an upper bound. Neighbours are counted within 0.4 Å of the sum of their covalent radii but not across four-membered rings, and their means are over the atoms. The mean bond length averages each kind of bond's median. The formation energy is from the elements' crystals and molecules, whose runs had their own cutoff and k-meshes, with no correction. The electrons' responses are plain r²SCAN's. The spectrum is of independent electrons on a finer mesh, with the empty bands raised by HSE06's shift. Tauc's line is fitted where α is 100,000 to 400,000 per cm. The index is at 1550 nm, from that spectrum alone. The index leaves out the defects' absorption, below the Tauc gap or under 0.25 eV in r²SCAN. A nearly gapless cell's index can be a fifth from the others'.", "check_against_measurements": {"summary": "Against measurements on chalcogenide films and glasses, this method's mean error, and its root-mean-square error in a change, were: density 3% low and 4% (32 cases, and 1 with no value); Young's modulus 14% low and 20% (32 cases); index 7% high and 11% (18 cases); dielectric constant κ 4% high and 24% (8 cases, and 2 with no value); Tauc gap 22% low and 29% (27 cases). Over amorphous materials of all sorts, they were 1% high and 2% for 50 bond lengths, and 1% high and 13% for 53 coordination numbers. Between like materials the Tauc gap did no better than predicting no change. There were too few cases to judge dielectric constant κ. No formation energy or thermal conductivity was compared.", "properties": {"density": {"bar": "met", "least_change_taken_as_resolved": "10%"}, "Young's modulus": {"bar": "missed, with an error in a change of 20%, against a bar of 13% and 44% for predicting no change", "least_change_taken_as_resolved": "22%"}, "refractive index": {"bar": "missed, with an error in a change of 11%, against a bar of 3.5% and 22% for predicting no change", "least_change_taken_as_resolved": "13%"}, "mean bond length": {"bar": "missed, with an error in a change of 2.7% among films, against a bar of 2% and 22% for predicting no change", "least_change_taken_as_resolved": "4%"}, "mean coordination number": {"bar": "missed, with an error in a change of 13% (15% among films), against a bar of 10% and 69% for predicting no change", "least_change_taken_as_resolved": "17%"}}, "failed": {"Tauc gap, between like materials": "an error in a change of 29%, against a bar of 9% and 24% for predicting no change"}}, "atoms_in_the_cell": {"As": 6, "Ge": 30, "S": 35, "Te": 28}, "density_g_per_cm3": 4.12, "youngs_modulus_gpa": 18.155, "mean_coordination": 2.626, "mean_bond_length_angstrom": 2.424, "formation_energy_ev_per_atom": -0.105, "static_dielectric_constant": 11.712, "refractive_index": 2.88, "tauc_gap_ev": 1.223, "bulk_modulus_gpa": 14.404, "shear_modulus_gpa": 7.037, "electronic_dielectric_constant": 7.761, "hse06_gap_between_levels_at_gamma_ev": 0.981, "failures": [], "structure_from_the_learned_potential": {"cubic_cell_side_angstrom": 14.291, "positions_angstrom": {"As": [[9.819, 4.264, 11.479], [6.914, 9.375, 6.257], [1.958, 1.756, 6.194], [4.144, 12.888, 5.245], [5.639, 13.059, 13.289], [0.562, 9.927, 8.618]], "Ge": [[10.538, 13.827, 3.775], [6.992, 11.791, 6.857], [10.357, 11.111, 5.66], [8.29, 6.495, 14.09], [10.28, 9.245, 0.418], [0.729, 2.258, 13.091], [3.679, 2.084, 11.437], [9.849, 2.714, 2.559], [0.646, 13.565, 11.695], [5.56, 4.772, 12.438], [3.245, 9.336, 2.065], [14.18, 9.299, 1.268], [13.638, 5.203, 7.771], [12.033, 3.249, 3.663], [11.792, 3.866, 0.146], [13.022, 1.008, 4.286], [13.323, 8.406, 5.995], [4.786, 3.848, 5.981], [4.505, 12.928, 1.221], [7.629, 3.48, 7.122], [10.547, 3.415, 8.641], [4.494, 2.617, 0.625], [8.917, 6.004, 3.972], [12.967, 6.524, 1.856], [5.199, 5.884, 1.704], [6.216, 3.42, 9.184], [1.851, 11.417, 14.019], [3.967, 10.841, 8.211], [8.78, 12.059, 13.346], [13.083, 6.516, 4.363]], "S": [[3.387, 4.415, 1.214], [2.462, 12.29, 12.067], [6.854, 5.047, 10.613], [1.206, 9.829, 2.984], [5.682, 12.225, 8.666], [6.369, 3.183, 13.809], [12.71, 3.148, 8.39], [3.009, 9.503, 14.113], [8.843, 0.932, 3.472], [10.063, 5.422, 9.531], [3.155, 3.11, 4.729], [3.607, 7.271, 2.802], [3.514, 4.3, 11.669], [9.638, 2.646, 6.789], [13.968, 10.905, 14.062], [6.42, 2.383, 5.673], [0.333, 7.235, 0.526], [1.957, 11.725, 8.652], [11.262, 5.157, 4.764], [3.234, 1.299, 13.51], [10.179, 2.36, 0.346], [11.022, 5.817, 0.962], [6.393, 13.151, 5.194], [12.057, 8.888, 2.018], [12.248, 14.28, 2.415], [9.467, 2.341, 10.319], [7.754, 5.664, 6.491], [4.276, 4.033, 8.168], [14.082, 0.223, 13.518], [9.688, 11.788, 3.63], [10.593, 11.438, 0.227], [3.98, 10.705, 5.972], [2.255, 12.895, 1.306], [11.64, 14.234, 5.711], [8.203, 4.186, 2.791]], "Te": [[4.981, 0.879, 2.515], [5.687, 6.216, 5.214], [9.335, 12.698, 7.442], [9.161, 12.394, 10.817], [9.821, 8.143, 12.443], [4.433, 8.549, 9.372], [0.047, 6.684, 11.326], [12.007, 7.253, 7.924], [13.854, 3.63, 1.754], [6.636, 10.629, 12.953], [9.453, 8.748, 6.035], [1.502, 8.298, 6.747], [11.272, 14.133, 10.763], [1.337, 5.217, 9.425], [0.509, 4.896, 5.409], [3.695, 0.186, 7.344], [5.219, 10.895, 2.72], [7.13, 8.711, 8.76], [7.701, 13.99, 0.348], [5.57, 7.13, 13.436], [1.336, 1.494, 10.357], [12.498, 3.831, 11.985], [12.943, 10.975, 5.728], [5.888, 1.184, 10.479], [8.331, 8.331, 1.838], [1.168, 0.25, 4.237], [1.463, 9.01, 10.933], [13.169, 12.109, 10.543]]}}, "structure_relaxed_by_dft": {"cubic_cell_side_angstrom": 14.345, "positions_angstrom": {"As": [[9.91, 4.221, 11.522], [6.97, 9.391, 6.33], [1.786, 1.475, 6.238], [4.205, 12.866, 5.262], [5.683, 13.132, 13.4], [0.568, 9.985, 8.67]], "Ge": [[10.593, 13.791, 3.662], [7.07, 11.824, 6.894], [10.393, 11.168, 5.662], [8.445, 6.525, 14.147], [10.407, 9.392, 0.434], [0.693, 2.264, 13.099], [3.708, 2.056, 11.568], [10.1, 2.791, 2.71], [0.691, 13.592, 11.763], [5.588, 4.754, 12.466], [3.212, 9.364, 2.071], [14.157, 9.37, 1.302], [13.665, 5.306, 7.762], [12.286, 3.235, 4.104], [11.894, 3.854, 0.176], [13.189, 0.802, 3.924], [13.353, 8.562, 5.985], [4.553, 3.736, 6.058], [4.48, 12.94, 1.235], [7.501, 3.522, 7.088], [10.564, 3.541, 8.582], [4.575, 2.615, 0.66], [8.801, 6.198, 3.91], [13.227, 6.297, 1.885], [5.279, 5.986, 1.783], [6.206, 3.296, 9.204], [1.889, 11.415, 14.048], [4.012, 10.871, 8.248], [8.897, 12.279, 13.416], [12.95, 6.758, 4.303]], "S": [[3.526, 4.418, 1.33], [2.533, 12.342, 12.121], [6.811, 4.99, 10.595], [1.185, 9.913, 2.997], [5.73, 12.27, 8.691], [6.423, 3.169, 13.844], [12.713, 3.225, 8.188], [3.059, 9.509, 14.156], [8.959, 0.935, 3.391], [10.153, 5.484, 9.64], [2.917, 2.942, 4.82], [3.516, 7.289, 2.759], [3.502, 4.279, 11.785], [9.592, 2.898, 6.706], [14.059, 10.913, 14.043], [6.305, 2.422, 5.616], [0.38, 7.321, 0.576], [1.987, 11.761, 8.666], [11.039, 5.639, 4.614], [3.237, 1.305, 13.648], [10.317, 2.363, 0.425], [11.246, 5.888, 0.871], [6.449, 13.177, 5.221], [12.062, 9.114, 2.067], [12.297, 13.855, 2.235], [9.547, 2.369, 10.244], [7.297, 5.754, 6.835], [4.166, 3.79, 8.285], [14.139, 0.214, 13.559], [9.558, 11.814, 3.69], [10.713, 11.574, 0.184], [4.022, 10.7, 5.998], [2.228, 12.883, 1.322], [11.748, 14.254, 5.529], [8.355, 4.229, 2.8]], "Te": [[5.082, 0.853, 2.522], [5.346, 6.143, 5.394], [9.411, 12.756, 7.459], [9.266, 12.624, 10.888], [9.857, 8.285, 12.519], [4.512, 8.612, 9.451], [14.342, 6.745, 11.319], [12.057, 7.37, 7.954], [13.919, 3.668, 1.87], [6.821, 10.762, 12.979], [9.504, 8.78, 5.978], [1.471, 8.315, 6.806], [11.421, 14.304, 10.645], [1.291, 5.227, 9.476], [0.42, 5.145, 5.376], [3.726, 0.104, 7.358], [5.233, 10.894, 2.703], [7.23, 8.819, 8.855], [7.675, 14.012, 0.564], [5.707, 7.128, 13.442], [1.379, 1.479, 10.423], [12.57, 3.818, 12.019], [12.979, 11.13, 5.707], [5.908, 1.113, 10.623], [8.472, 8.345, 1.86], [1.197, 14.092, 4.392], [1.487, 9.037, 10.954], [13.266, 12.219, 10.522]]}}, "run_times": ["melt and quench on a learned NEP in LAMMPS, and an anneal on PET-MAD-S 1.6, 6 runs (99 to 101 atoms): 911 to 1,229 s each on 4 vCPUs (AMD EPYC).", "r²SCAN+rVV10 relaxation in VASP, 6 runs (99 to 101 atoms): 568 to 1,774 s each on 16 vCPUs (AMD EPYC, Intel Xeon).", "r²SCAN response to a field in VASP, 4 runs (99 to 101 atoms): 1,938 to 3,094 s each on 16 vCPUs (AMD EPYC).", "r²SCAN+rVV10 force constants in VASP, 4 runs (99 to 101 atoms): 505 to 975 s each on 16 vCPUs (AMD EPYC).", "r²SCAN+rVV10 elastic constants in VASP, 6 runs (99 to 101 atoms): 833 to 1,406 s each on 16 vCPUs (AMD EPYC, Intel Xeon).", "HSE06 levels in VASP, 4 runs (99 to 101 atoms): 183 to 191 s each on 16 vCPUs (AMD EPYC, Intel Xeon).", "r²SCAN optical spectrum in VASP, 4 runs (99 to 101 atoms): 649 to 965 s each on 16 vCPUs (AMD EPYC, Intel Xeon)."]}